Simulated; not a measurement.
{"formula": "Sr2Al7Si", "space_group": "P-4m2", "property": "electric field gradients and quadrupole couplings", "method": {"name": "r²SCAN", "program": "dft", "known_error": "In our tests on 74 crystals, 83 quadrupole couplings of various elements lay typically 10% from the measured ones, and within 25% four times in five, though small ones can be far off."}, "notes": ["The gradients are for atoms at rest. Vzz is the tensor's principal value of largest size. A coupling is the size of eQVzz/h, for the isotope's tabulated quadrupole moment Q (Stone, IAEA, INDC(NDS)-0833, 2021). A site's number counts its element's sites in the structure's order."], "caution": "Some of these results are doubtful; see the notes after them.", "structure": {"cell": {"a": 4.498, "c": 10.876}, "sites": [["Sr", "2g", 0, 0.5, 0.2554], ["Al", "1a", 0, 0, 0], ["Al", "1b", 0.5, 0.5, 0], ["Al", "1c", 0.5, 0.5, 0.5], ["Al", "2g", 0, 0.5, 0.6243], ["Al", "2g", 0, 0.5, 0.8651], ["Si", "1d", 0, 0, 0.5]], "relaxed_in": "r²SCAN", "starting_structure": "a calculated one from the Alexandria database"}, "values": {"sites": {"Sr": {"Vzz_1e21_V_per_m2": 1.19, "asymmetry": 0.74, "isotope": "87Sr", "quadrupole_coupling_size_MHz": 8.76, "highest_NQR_line_MHz": 1.39}, "Al1": {"Vzz_1e21_V_per_m2": -1.72, "asymmetry": 0.0, "Vzz_axis": "along c", "isotope": "27Al", "quadrupole_coupling_size_MHz": 6.11, "highest_NQR_line_MHz": 1.83}, "Al2": {"Vzz_1e21_V_per_m2": -1.89, "asymmetry": 0.0, "Vzz_axis": "along c", "isotope": "27Al", "quadrupole_coupling_size_MHz": 6.7, "highest_NQR_line_MHz": 2.01}, "Al3": {"Vzz_1e21_V_per_m2": -2.27, "asymmetry": 0.0, "Vzz_axis": "along c", "isotope": "27Al", "quadrupole_coupling_size_MHz": 8.03, "highest_NQR_line_MHz": 2.41}, "Al4": {"Vzz_1e21_V_per_m2": 1.89, "asymmetry": 0.02, "Vzz_axis": "at right angles to c", "isotope": "27Al", "quadrupole_coupling_size_MHz": 6.7, "highest_NQR_line_MHz": 2.01}, "Al5": {"Vzz_1e21_V_per_m2": -0.66, "asymmetry": 0.07, "Vzz_axis": "along c (towards a neighbouring Al)", "isotope": "27Al", "quadrupole_coupling_size_MHz": 2.35, "highest_NQR_line_MHz": 0.705}, "Si": {"Vzz_1e21_V_per_m2": -3.64, "asymmetry": 0.0}}}, "ground_state": {"method": "r²SCAN", "program": "dft", "energy_above_hull_meV_per_atom": 58, "magnetic_order": "none"}, "notes_on_the_results": {"notes": ["By Löwdin's projections, Al2's p orbital along the axis of Vzz holds 0.80 electrons, and the two across it 0.65 each on average; Al3's p orbital along the axis of Vzz holds 0.82 electrons, and the two across it 0.64 each on average; Al4's p orbital along the axis of Vzz holds 0.66 electrons, and the two across it 0.78 each on average. These counts move charge from anions to cations, so they compare only between sites with like neighbours, and to about 0.03 electron. In our tests an imbalance of under 0.2 electron followed the gradient poorly.", "At Sr and Si, a coarser mesh of k-points may change the gradient by up to a quarter, or by 0.04 × 10²¹ V/m² where it is small."]}, "run_times": {"this_property": ["r²SCAN single point with electric field gradients (10 atoms, 1,800 k-points): 9 s on 16 vCPUs (AMD EPYC).", "r²SCAN single point with electric field gradients (10 atoms, 784 k-points): 22 s on 4 vCPUs (AMD EPYC).", "r²SCAN single point (10 atoms, 384 k-points): 18 s on 4 vCPUs (AMD EPYC).", "Together these used 5.1 vCPU-minutes."]}}